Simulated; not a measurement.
{"property": "adsorption energy", "adsorbate": "F2", "adsorbate_name": "fluorine", "adsorbate_formula": "F2", "surface": "TiN(111), with a full layer of O in the places of the next N, and H on one O in three", "series": ["Adsorption of fluorinating gases on TiN(111), with a full layer of O in the places of the next N, and H on one O in three, changing the gas", "Adsorption of F2 on the metals, nitrides and oxides that meet in selective deposition, changing the surface", "Adsorption of F2 on TiN(111), changing how the surface is ended"], "definition": "The energy of the slab with one adsorbate, less those of the relaxed clean slab and the free adsorbate, so that a negative one means binding. It has no zero-point, thermal or spin–orbit term.", "method": "Plane-wave PAW DFT, with a dipole correction and Gaussian smearing of 0.2 eV, extrapolated to none. r²SCAN+rVV10 relaxed the slabs at a cutoff of 570 eV with a shifted 2×2 mesh, and their energies are single points with a shifted 3×3 mesh. rev-vdW-DF2, vdW-DF2 and RPBE each relaxed the lowest structure and its references again, with no search of its own (so a looser form may be lower in it) and with the slab scaled to its own lattice, at 510 eV (570 for vdW-DF2). The free adsorbate is in a box, at Γ with 0.01 eV of smearing. The DFT code's cutoffs are the middle of a smooth edge, and its single points have its search for lower electronic states. The slab's runs have no spin.", "slab": "The slab was cut from the bulk crystal, with 7 atomic layers, of which 4 are Ti. The lowest 3 are held at the bulk's places. A held layer of O covers its back. Its cell has 48 Ti, 36 N, 24 O and 4 H, and one adsorbate on one side, which is 1.08 per nm².", "search": "The learned potential PET-MAD with D3 and another learned potential proposed poses from 208 starts and 24 further moves. DFT took a few steps in 11 trials, and went on to relax 2. The search was for the whole molecule, and didn't look for its reactions, whose products may lie much lower. Starts were put in contact, so a barrier may lie between the gas and a structure here.", "known_errors": "This sort of face wasn't checked against measurements. On others r²SCAN+rVV10 mostly bound small adsorbates too strongly, with mean errors of 23% for atoms, radicals and CO on bare metals, 31% for other molecules there and 41% on bare conducting compounds. Against the RPA on its own structures, on Cu, Ru, Mo and TiN, r²SCAN+rVV10 bound molecules more strongly by 0.42 eV on average (44%, in 38 cases), and atoms and radicals by 0.45 eV (12%, in 17). rev-vdW-DF2 did so by 21% and 13%. In 70 random cases, two searches that were at least as thorough as this one differed by over 0.05 eV in five (by up to 1.2 eV, or about 50%), and in a sixth only one of them found a minimum with the molecule whole. So a lower structure is missed in a few per cent or more. In 25 cases, 1.3 to 2 times the area moved the energy by 0.02 eV on average (1%), and 0.19 at most. On ten metallic faces two more held layers moved CO's and O's energies by 0.06 eV on average (2%), and by 0.13 at most.", "notes": ["The full, ordered layer is an idealised ending."], "outcome": "No start stayed whole when DFT relaxed it, even one that began with no bond to the surface, so there is no value for the whole adsorbate. The rest is for the lowest product of those starts or of the same at other sites, which needn't be the lowest that there is.", "energy_of_that_product_eV": {"r²SCAN+rVV10": -8.12, "rev-vdW-DF2": -7.55, "vdW-DF2": -8.53, "RPBE": -7.45}, "agreement": "The 4 functionals agree on the sign. They span 1.08 eV, or 13% of r²SCAN+rVV10's value.", "in_r²SCAN+rVV10": {"geometry": {"about": "A bond here is a distance within 0.4 Å of the sum of two covalent radii, or 0.3 Å with H.", "binding": "It is split into 2 × F (bonded to the surface's Ti). Within the adsorbate 1 F–F bond opened. Within the slab 3 Ti–N bonds opened.", "bonds_to_the_surface": {"adsorbate F to surface Ti (which had 3 N and 3 O among its neighbours)": {"ang": [1.8, 1.81], "bond_index_ICOBI": [0.79, 0.76]}}, "hydrogen_bonds_ang": [{"surface O–H···F": 1.82}], "height_of_its_lowest_F_over_the_outermost_O_ang": 2.09, "largest_move_in_the_slab_but_for_H_ang": {"Ti": 2.11}, "shortest_distance_to_its_periodic_images_ang": 7.77}, "rVV10's_term_within_the_whole_eV": 0.01, "bader_charges_e": {"net_on_the_adsorbate's_atoms": -1.33, "at_its_closest_bonds_before_and_after": {"adsorbate F": [0.0, -0.66], "surface Ti (which had 3 N and 3 O among its neighbours)": [1.99, 2.36]}}, "dipole_of_the_free_adsorbate_debye": 0.0, "work_function_clean_and_covered_eV": [3.53, 4.56], "d_band_centre_of_the_clean_site_from_the_fermi_level_eV": {"Ti": 0.76}, "other_relaxed_structures": [{"binding": "It is split into HF (with H from the slab, with no bond to the surface) and F (bonded to the surface's Ti). Within the adsorbate 1 F–F bond opened. Within the slab 3 Ti–N and 1 O–H bonds opened.", "energy_from_the_same_zero_eV": -7.61}], "structure": {"about": "In Å, from the slab's nearest atom, with z along the outward normal.", "cell_ang": [[10.347, 0.0, 0.0], [-5.174, 8.961, 0.0], [0.0, 0.0, 27.0]], "adsorbate": ["F 0.73 -1.27 1.06", "F -0.56 0.97 1.41"], "nearest_atoms_of_the_slab": ["Ti 0.00 0.00 0.00", "H 1.46 -2.54 -0.03", "H -1.28 2.21 -0.05", "O -1.05 1.81 -0.90", "O 1.54 -2.68 -0.98", "O -1.06 -1.15 -0.96", "O 1.53 0.34 -0.96", "Ti 2.38 -1.11 -2.13", "Ti -0.23 -2.62 -2.14", "O 1.53 3.31 -1.08", "N 0.71 -1.22 -3.32", "N 0.69 1.85 -3.31", "N -1.95 0.33 -3.32"]}}, "as_the_other_functionals_relaxed_it": {"rev-vdW-DF2": {"lattice_longer_by_percent": 0.1, "bond_from_its_F_to_Ti_ang": 1.81}, "vdW-DF2": {"lattice_longer_by_percent": 2.5, "bond_from_its_F_to_Ti_ang": 1.84}, "RPBE": {"lattice_longer_by_percent": 1.2, "bond_from_its_F_to_Ti_ang": 1.82}}, "orbital_levels_from_the_vacuum_eV": {"about": "An empty level within 1.2 eV of the vacuum is left out.", "r²SCAN+rVV10": {"free_adsorbate": {"highest_filled": -9.88, "lowest_empty": -5.14}}}, "runs_below": "They are those on the slab with its adsorbate, and any that ran out of memory. The references' had like inputs, and are left out with their warnings. The first steps were stopped after six on purpose, which the DFT code can call a failure.", "run_times": ["relaxations with a learned potential, and not DFT (114 atoms): 30 s on one shared H100.", "search for poses with the learned potential PET-MAD-S 1.6.0 and D3 (114 atoms): 867 s on 16 vCPUs (AMD EPYC).", "r²SCAN+rVV10 first steps from several poses in the DFT code, 3 runs (114 atoms): 290 to 1,150 s each on 8 vCPUs (AMD EPYC, Intel Xeon).", "r²SCAN+rVV10 relaxation, 2 runs (114 atoms): 128 to 707 s each on 8 vCPUs (AMD EPYC).", "r²SCAN+rVV10 single point, 2 runs (114 atoms): 394 to 2,093 s each on 8 vCPUs (AMD EPYC, Intel Xeon).", "rev-vdW-DF2 relaxation (114 atoms): 119 s on 8 vCPUs (AMD EPYC).", "rev-vdW-DF2 single point (114 atoms): 251 s on 8 vCPUs (Intel Xeon).", "vdW-DF2 relaxation (114 atoms): 136 s on 8 vCPUs (AMD EPYC).", "vdW-DF2 single point (114 atoms): 117 s on 8 vCPUs (AMD EPYC).", "RPBE relaxation (114 atoms): 115 s on 8 vCPUs (AMD EPYC).", "RPBE single point (114 atoms): 97 s on 8 vCPUs (AMD EPYC)."]}